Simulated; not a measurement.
{"formula": "LuInO3", "space_group": "P6_3cm", "property": "electronic permittivity and Born charges", "method": {"name": "HSE06 perturbation theory, with the ions held, on the structure from r²SCAN", "program": "dft", "known_error": "In our tests of HSE06 on 19 crystals without moments, the electronic permittivity was typically 2% from the measured one, and at worst 35% too low."}, "notes": ["The indices and the reflectance, at normal incidence, hold well below the gap and above the vibrations, and the polarisability is by Clausius and Mossotti's relation. A single permittivity is a mean over directions, and the single index and the reflectance follow from the mean electronic permittivity. The principal indices are listed lowest first, and the birefringence is their spread.", "Tensors have x along a and y in the plane of a and b, and a Born tensor is that of the atom at its site's listed position, with a row for each direction of the field. An element's sites are numbered in the structure's order.", "The structure's stability wasn't tested in HSE06.", "The remaining notes are on the crystal's structure and ground state.", "The gap of an oxide of Zn, Cd, In or tetravalent Sn in r²SCAN is often half the real one."], "caution": "The crystal's structure or ground state is in some doubt; see the notes after the results.", "values": {"electronic_permittivity": 3.86, "refractive_index": 1.97, "principal_refractive_indices": [1.953, 1.953, 1.99], "birefringence": 0.037, "reflectance_below_the_gap": 0.106, "electronic_polarisability_Å3_per_formula_unit": 7.89, "electronic_permittivity_tensor": [[3.81, 0, 0], [0, 3.81, 0], [0, 0, 3.96]], "born_charges_e": [{"site": "Lu1", "mean": 3.67, "tensor": [[3.79, 0, 0], [0, 3.79, 0], [0, 0, 3.43]]}, {"site": "Lu2", "mean": 3.68, "tensor": [[3.85, 0.05, 0], [-0.05, 3.85, 0], [0, 0, 3.35]]}, {"site": "In", "mean": 3.11, "tensor": [[2.92, 0, -0.17], [0, 2.93, 0], [-0.01, 0, 3.5]]}, {"site": "O1", "mean": -2.2, "tensor": [[-2.24, 0, 0], [0, -2.24, 0], [0, 0, -2.11]]}, {"site": "O2", "mean": -2.17, "tensor": [[-2.25, -0.01, 0], [0.01, -2.25, 0], [0, 0, -2.03]]}, {"site": "O3", "mean": -2.33, "tensor": [[-2.35, 0, -0.24], [0, -2.27, 0], [-0.17, 0, -2.37]]}, {"site": "O4", "mean": -2.29, "tensor": [[-2.15, 0, -0.21], [0, -2.26, 0], [-0.13, 0, -2.45]]}]}, "structure": {"cell": {"a": 6.202, "c": 12.189}, "sites": [["Lu", "2a", 0, 0, 0], ["Lu", "4b", "1/3", "2/3", 0.0359], ["In", "6c", 0.3333, 0, 0.2699], ["O", "2a", 0, 0, 0.3065], ["O", "4b", "1/3", "2/3", 0.2372], ["O", "6c", 0.3027, 0, 0.0972], ["O", "6c", 0.367, 0, 0.4402]], "relaxed_in": "r²SCAN", "starting_structure": "a calculated one from the Alexandria database"}, "ground_state": {"method": "r²SCAN", "program": "dft", "energy_above_hull_meV_per_atom": 33, "magnetic_order": "none"}, "notes_on_the_results": {"notes": ["The remaining notes are on the crystal's structure and ground state.", "Learned potentials relaxed some other structures of this formula and put them higher, and DFT didn't calculate them, so one may still be lower."]}, "run_times": {"this_property": ["HSE06 single point (30 atoms, 18 k-points): 40 s on 16 vCPUs (AMD EPYC).", "HSE06 DFPT permittivity and Born charges with their ground state (30 atoms, 18 k-points, further k-points of its own for the field's response): 2.5 min on 32 vCPUs (AMD EPYC).", "Together these used 92 vCPU-minutes."]}}